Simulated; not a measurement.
{"formula": "Sc3Ni4As4", "space_group": "Pm", "property": "electric field gradients and quadrupole couplings", "method": {"name": "r²SCAN", "program": "our DFT code", "known_error": "In our tests on 74 crystals, 83 quadrupole couplings of various elements lay typically 10% from the measured ones, and within 25% four times in five, though small ones can be far off."}, "notes": ["The gradients are for atoms at rest. Vzz is the tensor's principal value of largest size. A coupling is the size of eQVzz/h, for the isotope's tabulated quadrupole moment Q (Stone, IAEA, INDC(NDS)-0833, 2021). A site's number counts its element's sites in the structure's order.", "The gradient at Ni1, Ni2, Ni3 and Ni4 is less sure than the known error says. In our repeats of gradients over 0.3 × 10²¹ V/m² that passed our other checks, our DFT code's and VASP's sizes differed by over a quarter at 17 of 48 sites of Ni and 12 of 44 of Ir, against 4% of all others."], "caution": "Some of these results are doubtful; see the notes after them.", "values": {"sites": {"Sc1": {"Vzz_1e21_V_per_m2": -0.91, "asymmetry": 0.29, "isotope": "45Sc", "quadrupole_coupling_size_MHz": 4.83, "highest_NQR_line_MHz": 1.03}, "Sc2": {"Vzz_1e21_V_per_m2": -0.81, "asymmetry": 0.96, "isotope": "45Sc", "quadrupole_coupling_size_MHz": 4.31, "highest_NQR_line_MHz": 0.832}, "Sc3": {"Vzz_1e21_V_per_m2": 2.03, "asymmetry": 0.67, "isotope": "45Sc", "quadrupole_coupling_size_MHz": 10.8, "highest_NQR_line_MHz": 2.21}, "Ni1": {"Vzz_1e21_V_per_m2": -1.29, "asymmetry": 0.91, "isotope": "61Ni", "quadrupole_coupling_size_MHz": 5.05, "highest_NQR_line_MHz": 2.85}, "Ni2": {"Vzz_1e21_V_per_m2": 2.87, "asymmetry": 0.18, "isotope": "61Ni", "quadrupole_coupling_size_MHz": 11.2, "highest_NQR_line_MHz": 5.65}, "Ni3": {"Vzz_1e21_V_per_m2": 1.37, "asymmetry": 0.52, "isotope": "61Ni", "quadrupole_coupling_size_MHz": 5.36, "highest_NQR_line_MHz": 2.8}, "Ni4": {"Vzz_1e21_V_per_m2": 2.22, "asymmetry": 0.48, "isotope": "61Ni", "quadrupole_coupling_size_MHz": 8.71, "highest_NQR_line_MHz": 4.52}, "As1": {"Vzz_1e21_V_per_m2": 3.41, "asymmetry": 0.19, "Vzz_axis": "at 83° to its shortest bond (to Ni)", "isotope": "75As", "quadrupole_coupling_size_MHz": 25.7, "highest_NQR_line_MHz": 12.9}, "As2": {"Vzz_1e21_V_per_m2": 9.57, "asymmetry": 0.8, "Vzz_axis": "at 40° to its shortest bond (to Ni)", "isotope": "75As", "quadrupole_coupling_size_MHz": 72.0, "highest_NQR_line_MHz": 39.6}, "As3": {"Vzz_1e21_V_per_m2": 5.68, "asymmetry": 0.99, "isotope": "75As", "quadrupole_coupling_size_MHz": 42.7, "highest_NQR_line_MHz": 24.6}, "As4": {"Vzz_1e21_V_per_m2": -3.41, "asymmetry": 0.82, "Vzz_axis": "at 76° to its shortest bond (to Ni)", "isotope": "75As", "quadrupole_coupling_size_MHz": 25.6, "highest_NQR_line_MHz": 14.2}}}, "structure": {"cell": {"a": 6.42, "b": 3.909, "c": 7.019, "beta": 92.24}, "sites": [["Sc", "1a", 0, 0, 0], ["Sc", "1a", 0.496, 0, 0.8614], ["Sc", "1b", 0.5135, 0.5, 0.4675], ["Ni", "1a", 0.3621, 0, 0.2356], ["Ni", "1a", 0.8592, 0, 0.612], ["Ni", "1b", 0.168, 0.5, 0.7334], ["Ni", "1b", 0.6761, 0.5, 0.1028], ["As", "1a", 0.2181, 0, 0.5464], ["As", "1a", 0.7398, 0, 0.2891], ["As", "1b", 0.2921, 0.5, 0.0656], ["As", "1b", 0.7886, 0.5, 0.7832]], "relaxed_in": "r²SCAN", "starting_structure": "a calculated one from the Open Quantum Materials Database"}, "ground_state": {"method": "r²SCAN", "program": "our DFT code", "energy_above_hull_meV_per_atom": 69, "magnetic_order": "none"}, "notes_on_the_results": {"notes": ["By Löwdin's projections, As1's p orbital along the axis of Vzz holds 1.31 electrons, and the two across it 1.34 each on average; As2's p orbital along the axis of Vzz holds 1.26 electrons, and the two across it 1.38 each on average; As3's p orbital along the axis of Vzz holds 1.32 electrons, and the two across it 1.38 each on average. These counts move charge from anions to cations, so they compare only between sites with like neighbours, and to about 0.03 electron. In our tests an imbalance of under 0.2 electron followed the gradient poorly.", "At Sc1, Sc2, Sc3, Ni1, Ni2, Ni3 and Ni4, a coarser mesh of k-points may change the gradient by up to a quarter, or by 0.04 × 10²¹ V/m² where it is small.", "Where the asymmetry is near 1, Vzz's sign and axis say little.", "The remaining notes are on the crystal's structure and ground state.", "Another structure of this formula, one from OQMD in space group Immm, lies 53 meV per atom below the crystal."]}, "run_times": {"this_property": ["Our DFT code, r²SCAN single point with electric field gradients, 2 runs (11 atoms): 20 s (504 k-points) and 39 s (1,078 k-points) on 16 vCPUs (Intel Xeon).", "Our DFT code, r²SCAN single point (11 atoms, 504 k-points): 30 s on 16 vCPUs (Intel Xeon).", "Together these used 24 vCPU-minutes."]}}